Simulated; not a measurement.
{"formula": "Fe3Pd6Cu2", "space_group": "C2/m", "property": "magnetocrystalline anisotropy and orbital moments", "method": {"name": "r²SCAN with spin–orbit coupling, in the projected form, by second variation, summed by tetrahedra, without the spins' canting", "program": "dft", "known_error": "On 20 ferromagnetic metals in our tests, given their measured structures and orders, it had the measured easy direction for 16 and the anisotropy constant within a factor of two for 10, but another order can reverse its sign. r²SCAN has no unique form for spins that can tilt. On 60 random magnets with small cells, in the DFT code but with smearing, older PAW data and coarser k-meshes, the spin–orbit part in its multicollinear form, which we trust less, differed from the projected form's by a median of 21%, and had the other sign for 6."}, "notes": ["The anisotropy field is 2K/M, the magnetic hardness is √(K/μ₀M²), and the bound on the energy product is for a coercivity as large as that field.", "The anisotropy is for 0 K, and includes the dipolar energy. We haven't tested the orbital moments against measurements.", "An element's sites are numbered as they come in the structure.", "The remaining notes are on the crystal's structure and ground state.", "r²SCAN puts the magnetic metals Cr, Fe and Co too low in energy beside many of their compounds, so one that has been made can seem unstable, most of all where that element is among its competing phases.", "r²SCAN can give a metal moments that are too large, or that the real one lacks, and can choose the wrong order."], "structure": {"cell": {"a": 13.553, "b": 3.873, "c": 5.971, "beta": 105.67}, "sites": [["Fe", "2a", 0, 0, 0], ["Fe", "4i", 0.0931, 0, 0.4521], ["Pd", "4i", 0.1764, 0, 0.9092], ["Pd", "4i", 0.2778, 0, 0.3717], ["Pd", "4i", 0.4657, 0, 0.2656], ["Cu", "4i", 0.3594, 0, 0.8226]], "relaxed_in": "r²SCAN", "starting_structure": "a calculated one from the Alexandria database"}, "values": {"anisotropy_constant_MJ_per_m3": 1.19, "anisotropy_energy_meV_per_magnetic_atom": 0.37, "easy_axis": "b", "hard_axis": "[1 0 −0.39]", "direction_is_clear_of_the_k_point_error": true, "anisotropy_field_T": 3.4, "magnetic_hardness_parameter": 1.38, "bound_on_the_energy_product_kJ_per_m3": 156, "spin_magnetisation_T": 0.89, "orbital_moments_μB": {"spins along b": {"Fe1": 0.057, "Fe2": 0.066, "Pd1": 0.027, "Pd2": 0.029, "Pd3": 0.03, "Cu": 0.005}, "spins along [0.19 0 1]": {"Fe1": 0.046, "Fe2": 0.054, "Pd1": 0.026, "Pd2": 0.031, "Pd3": 0.032, "Cu": 0.004}}}, "ground_state": {"method": "r²SCAN", "program": "dft", "energy_above_hull_meV_per_atom": 54, "magnetic_order": "ferromagnetic"}, "notes_on_the_results": {"notes": ["Spin–orbit coupling is added to the collinear state by second variation. In r²SCAN the spin moments within atomic spheres are Fe1 3.32, Fe2 3.37, Pd1 0.25, Pd2 0.28, Pd3 0.32, Cu 0.06 μB. The magnetic atoms are taken to be those of Fe1 and Fe2.", "The easiest direction is b. Spins along [0.19 0 1] cost 0.374 meV per magnetic atom more, and along [1 0 −0.39], the hardest, 0.419. The barrier between the first two is K = 1.19 MJ/m³, to within about 0.03 from the k-points and how they are summed.", "In meV per magnetic atom, the energy along [0.19 0 1] less that along b is made of +0.396 from spin–orbit coupling in second variation with smearing, +0.010 from removing the smearing and −0.032 from the dipolar fields between the atoms (without a sample's shape). Half the change in each element's spin–orbit energy is Fe +0.192, Pd +0.159, Cu +0.037. That splits what two elements cause together equally between them, and would add up to the first part if second order were exact.", "Orbital moments are means over a site's atoms, projected on orthogonalised (Löwdin) atomic orbitals, in second variation, and positive where parallel to the atom's spin.", "The dipolar part is summed over the spin density of the run without spin–orbit coupling. It leaves out each atom's field on itself, taking an atom to be all the points that lie nearest to it.", "In its projected form, r²SCAN sees the spin density only along the direction that is being tested, so a tilt of the spins away from that direction has no exchange field. Symmetry lets the spins cant when they lie along some of these directions. The projected form leaves out the energy of that canting, which can exceed the whole anisotropy, and reverse its sign.", "The finest k-mesh has 2,520 points. The directions' energies are summed on it by tetrahedra, which have no smearing but converge more slowly with the k-mesh. The density, the spin and orbital moments and the elements' shares have a Gaussian smearing of 0.1 eV. The PAW data and the cutoff, of 561 eV, are the defaults of the DFT code."]}, "run_times": {"this_property": ["r²SCAN single point (11 atoms, 315 k-points, spin-polarised): 32 s on 8 vCPUs (Intel Xeon).", "NumPy and SciPy, dipolar sum over the spin density: 4 s on 8 vCPUs (Intel Xeon).", "r²SCAN single point with force-theorem magnetic anisotropy, continued from the converged state (11 atoms, 315 k-points, 2,520-point k-mesh for the non-self-consistent bands, spin-polarised): 6.5 min on 8 vCPUs (Intel Xeon).", "Together these used 56 vCPU-minutes."]}}